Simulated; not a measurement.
{"formula": "La2PdSb2", "space_group": "P6_3mc", "property": "surface energy and work function", "of": {"face": "(1 1 -2 8)", "terminations": ["La2PdSb2, with La2PdSb2 at 1.50 Å beneath it as cut", "La2PdSb2, with La2PdSb2 at 1.50 Å beneath it as cut"]}, "method": {"name": "r²SCAN+rVV10 on a slab", "program": "dft", "known_error": "In our r²SCAN tests, work functions were 0.2 eV too low on average and up to 0.7 (37 faces of 16 crystals), and five elements' mean surface energies within 21% of measurement; compounds' are untested."}, "notes": ["The surface stress is rough: in our test on one face of a metal, it went from 0.8 to 1.9 N/m with the mesh and the thickness.", "The cut breaks 12.4 La–Sb (3.26 to 3.38 Å), 6.2 La–Pd (3.31 to 3.40 Å) and 2.1 Pd–Sb (2.67 Å) bonds per nm², for the two new faces together.", "The slab's two sides end in the same planes, but their atoms may lie differently, so its energy and stress are their means, and any pair of numbers has one for each.", "The slab is bare and stoichiometric. A learned potential (PET-OMat) chose its cut and starting positions, from which r²SCAN+rVV10 relaxed it, with its middle held. A reconstruction may have been missed, and no other thickness was tried.", "The values leave out spin–orbit coupling."], "caution": "Some of these results are doubtful; see the notes after them.", "structure": {"cell": {"a": 4.62, "c": 15.713}, "sites": [["La", "2b", "1/3", "2/3", 0], ["La", "2b", "1/3", "2/3", 0.2598], ["Pd", "2a", 0, 0, 0.1252], ["Sb", "2a", 0, 0, 0.3805], ["Sb", "2b", "1/3", "2/3", 0.632]], "relaxed_in": "r²SCAN+rVV10", "starting_structure": "a calculated one, made by putting other elements into a structure from the Materials Project or the Crystallography Open Database and relaxing it with the learned potential PET-OMat", "slab": {"atoms": 70, "thickness_A": 10.5, "surface_cell": {"a": 8.0, "b": 24.26, "gamma": 90.0}}}, "values": {"mean_surface_energy_J_per_m2": 1.04, "work_function_eV": null, "mean_tensile_surface_stress_averaged_over_directions_N_per_m": 0.6, "outer_atoms_move_out_from_slab_middle_A": [{"La": -0.16, "Pd": -0.96, "Sb": {"least": -0.07, "greatest": 0.15}}, {"La": -0.17, "Pd": -0.85, "Sb": {"least": -0.05, "greatest": 0.11}}]}, "ground_state": {"method": "r²SCAN+rVV10", "program": "dft", "energy_above_hull_meV_per_atom": 1, "magnetic_order": "none"}, "notes_on_the_results": {"notes": ["The crystal has next to no gap, but the slab has one of 0.29 eV, and its Fermi level is taken at the middle of that. So its levels are unreliable, and aren't given as values.", "Relaxing forms new Pd–Sb bonds of 2.91 Å in place of severed ones.", "It moves Pd atoms by up to 1.1 Å, so the values are of a face that has rearranged, and may no longer end as it was cut.", "The remaining notes are on the crystal's structure and ground state.", "The ground state's bands, in r²SCAN+rVV10, touch or overlap only slightly, and that functional can close a real gap."]}, "run_times": {"this_property": ["The learned potential PET-OMat, first guess at the structure, which DFT may not use (10 atoms): 7 s on 4 vCPUs (Intel Xeon).", "The learned potential PET-OMat, screening and relaxations of candidate slabs, 3 runs (at most 112 atoms): from 25 s (1 face) to 5.9 min (14 faces) on 16 vCPUs (AMD EPYC), summing to 7.2 min.", "r²SCAN+rVV10 relaxation in a fixed cell, 5 runs (cell with vacuum): from 1.9 min (30 atoms, 24 k-points, 6 steps) to 8.8 min (70 atoms, 10 k-points, 5 steps) on 16 vCPUs (Intel Xeon), summing to 17 min.", "r²SCAN+rVV10 single point, 8 runs: from 69 s (20 atoms, 84 k-points, cell with vacuum) to 3.6 min (70 atoms, 21 k-points, cell with vacuum) on 16 vCPUs (Intel Xeon), summing to 18 min.", "r²SCAN+rVV10 single point with band energies, 2 runs (cell with vacuum): 4.0 min (30 atoms, 48 k-points, bands at 18 k-points) and 7.5 min (70 atoms, 21 k-points, bands at 10 k-points) on 16 vCPUs (Intel Xeon).", "Together these used 14 vCPU-hours.", "These runs were for 5 cuts of its faces together."]}}